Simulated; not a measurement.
{"formula": "CoRh4Ge2", "space_group": "R-3m", "property": "electric field gradients and quadrupole couplings", "method": {"name": "r²SCAN", "program": "dft", "known_error": "In our tests on 74 crystals, none a known magnet or with a U, 83 quadrupole couplings lay typically 10% from the measured ones, but small ones can be far off, and in four salts with nearly degenerate d orbitals Fe's Mössbauer splittings were mostly 1.6 to 3 times too large."}, "notes": ["The gradients are for atoms at rest. Vzz is the tensor's principal value of largest size. A coupling is the size of eQVzz/h, for the isotope's tabulated quadrupole moment Q (Stone, IAEA, INDC(NDS)-0833, 2021). A site's number counts its element's sites in the structure's order.", "The gradients are those of the magnetic state, whose order, uneven filling of the orbitals or slight distortion can give a site a gradient or an asymmetry that the structure's symmetry forbids. Where it makes a site's atoms differ, the largest is given. An NQR line leaves out the hyperfine field of that order, which would split it.", "The remaining notes are on the crystal's structure and ground state.", "r²SCAN puts the magnetic metals Cr, Fe and Co too low in energy beside many of their compounds, so one that has been made can seem unstable, most of all where that element is among its competing phases.", "r²SCAN can give a metal moments that are too large, or that the real one lacks, and can choose the wrong order."], "caution": "Some of these results are doubtful; see the notes after them.", "structure": {"cell": {"a": 4.12, "c": 20.292}, "sites": [["Co", "3a", 0, 0, 0], ["Rh", "6c", 0, 0, 0.1253], ["Rh", "6c", 0, 0, 0.3751], ["Ge", "6c", 0, 0, 0.2473]], "relaxed_in": "r²SCAN", "starting_structure": "a calculated one from the Alexandria database"}, "values": {"sites": {"Co": {"Vzz_1e21_V_per_m2": -0.08, "asymmetry": 0.0, "Vzz_axis": "along c (towards a neighbouring Rh)", "isotope": "59Co", "quadrupole_coupling_size_MHz": 0.802, "highest_NQR_line_MHz": 0.172}, "Rh1": {"Vzz_1e21_V_per_m2": -1.51, "asymmetry": 0.0}, "Rh2": {"Vzz_1e21_V_per_m2": 0.63, "asymmetry": 0.0}, "Ge": {"Vzz_1e21_V_per_m2": 0.67, "asymmetry": 0.0, "isotope": "73Ge", "quadrupole_coupling_size_MHz": 3.2, "highest_NQR_line_MHz": 0.533}}}, "ground_state": {"method": "r²SCAN", "program": "dft", "energy_above_hull_meV_per_atom": 39, "magnetic_order": "antiferromagnetic"}, "notes_on_the_results": {"notes": ["At Co, a coarser mesh of k-points changes the gradient by 25%.", "By Löwdin's projections, Co's d orbitals hold 7.64 electrons, and dxy + dx²−y² − (dxz + dyz)/2 − dz² is −0.01, with z along the axis of Vzz. These counts move charge from anions to cations, so they compare only between sites with like neighbours, and to about 0.03 electron. A positive imbalance makes Vzz more positive, but uneven p orbitals, which aren't counted, often outweigh it.", "At Rh1, Rh2 and Ge, a coarser mesh of k-points may change the gradient by up to a quarter, or by 0.04 × 10²¹ V/m² where it is small."]}, "run_times": {"this_property": ["r²SCAN single point with electric field gradients, 2 runs (14 atoms, spin-polarised): 41 s (432 k-points) and 42 s (1,024 k-points) on 16 vCPUs.", "r²SCAN single point (14 atoms, 432 k-points, spin-polarised): 25 s on 16 vCPUs (AMD EPYC).", "Together these used 29 vCPU-minutes."]}}